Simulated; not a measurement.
{"formula": "LiBa2ReO6", "space_group": "Fm-3m", "property": "Seebeck coefficient against doping and temperature", "of": {"carriers": "electrons"}, "method": {"name": "Boltzmann equation at a constant relaxation time, on r²SCAN's bands with spin–orbit coupling", "program": "The DFT code and BoltzTraP2 26.3.1", "known_error": "In our only tests with gaps over 1 eV in r²SCAN, on three oxides and TiCoSb, whose gaps reach 2.2 eV, it fell short of all 14 measured coefficients, typically by a third."}, "notes": ["BoltzTraP2 interpolated the bands from 54 k-points that symmetry leaves distinct, and misses further points near the edges by about 1 meV.", "Each mass is that of one parabolic band with as many electrons and the same conductivity or Seebeck coefficient.", "While one sign of carrier conducts, the coefficient depends on how the relaxation time changes with energy, and not on its length. The second set of values has scattering in proportion to the density of states, which in doped crystals missed measurements by more, nearly always falling short, and sometimes had the wrong sign.", "The highest power factor is sought among the dopings of 10¹⁷ to 10²¹ per cm³ that give the coefficient the carriers' own sign, and leave the Fermi level within 0.5 eV of the gap.", "Doping only moves the Fermi level in the static crystal's bands, which is crude at 10²¹ per cm³. Phonon drag and polarons are left out, and whether the crystal can be so doped or so heated isn't calculated.", "The remaining notes are on the crystal's structure and ground state.", "The gap in r²SCAN is typically 20 to 30% too narrow, by our tests."], "values": {"net_doping_per_cm3": [1e+18, 1e+19, 1e+20, 1e+21], "seebeck_coefficient_microvolt_per_K": {"300 K": [-609, -411, -220, -74], "600 K": [-698, -500, -304, -125], "900 K": [-743, -545, -347, -156]}, "seebeck_coefficient_with_scattering_by_density_of_states_microvolt_per_K": {"300 K": [-554, -357, -171, -38], "600 K": [-642, -444, -249, -75], "900 K": [-690, -492, -295, -106]}, "conductivity_over_relaxation_time_1e18_per_ohm_m_s": {"300 K": [0.024, 0.24, 2.3, 21], "600 K": [0.021, 0.21, 2.1, 18], "900 K": [0.017, 0.17, 1.7, 15]}, "fermi_level_above_the_conduction_band_bottom_eV": {"300 K": [-0.12, -0.06, 0.01, 0.13], "600 K": [-0.3, -0.18, -0.05, 0.11], "900 K": [-0.5, -0.32, -0.14, 0.07]}, "conductivity_mass_in_electron_masses": {"300 K": [1.2, 1.2, 1.2, 1.4], "600 K": [1.3, 1.3, 1.4, 1.5], "900 K": [1.6, 1.6, 1.7, 1.9]}, "seebeck_mass_in_electron_masses": {"300 K": [2.5, 2.5, 2.5, 2.5], "600 K": [2.4, 2.4, 2.4, 2.4], "900 K": [2.3, 2.3, 2.3, 2.1]}, "highest_power_factor_over_relaxation_time_1e10_W_per_m_K2_s": {"300 K": 13, "600 K": 30, "900 K": 37}, "doping_at_that_power_factor_per_cm3": {"300 K": 3e+20, "600 K": 6e+20, "900 K": 7e+20}, "seebeck_coefficient_at_that_power_factor_microvolt_per_K": {"300 K": -137, "600 K": -161, "900 K": -184}, "gap_of_these_bands_eV": 2.28}, "structure": {"cell": {"a": 8.123}, "sites": [["Li", "4a", 0, 0, 0], ["Ba", "8c", 0.25, 0.25, 0.25], ["Re", "4b", 0.5, 0.5, 0.5], ["O", "24e", 0.2685, 0, 0]], "relaxed_in": "r²SCAN", "starting_structure": "a calculated one from the Materials Project"}, "ground_state": {"method": "r²SCAN", "program": "dft", "energy_above_hull_meV_per_atom": 0, "magnetic_order": "none"}, "notes_on_the_results": {"notes": ["The bands have a gap of 2.28 eV, against a gap of 2.31 eV without spin–orbit coupling.", "Within 0.3 eV of their bottom, the conduction bands have minima at X (3 valleys). Valleys with a barrier of under 15 meV between them count as one."]}, "run_times": {"this_property": ["r²SCAN+SOC single point with band energies (10 atoms, 4×4×4 k-mesh, bands at 20 k-points): 16 s on 4 vCPUs (Intel Xeon).", "r²SCAN+SOC single point with band energies (10 atoms, 4×4×4 k-mesh, bands at 66 k-points): 10 s on 16 vCPUs (AMD EPYC).", "BoltzTraP2, band interpolation and Boltzmann transport (10 atoms, 12 bands, 54 irreducible k-points): 8 s on 4 vCPUs (Intel Xeon).", "BoltzTraP2, band interpolation and search for valleys (10 atoms, 12 bands, 54 irreducible k-points): 4 s on 4 vCPUs (Intel Xeon).", "Together these used 4.5 vCPU-minutes."]}}